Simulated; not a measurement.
{"formula": "Fe10O11", "space_group": "P-1", "property": "magnetic ground state among collinear orders", "method": {"name": "r²SCAN+U (U = 2.5 eV on Fe)", "program": "dft", "known_error": "On oxides and halides with a U in our tests, it told rightly whether a magnet has a net moment or is an antiferromagnet in 158 of 184, missed measured ordered moments by 0.3 μB on average, and gave an order to 10 of 11 that really have none. Its competing phases and elements may have used one too. Put on one zero, their energies agreed within 0.13 meV per atom in nine of ten, but about one magnetic run in fifty ended in another state."}, "notes": ["The moments are spins alone, and a site's is that within a sphere whose radius is about 0.4 of its atom's shortest bond.", "A label such as Fe1 counts that element's sites, in the structure's order.", "In our tests on oxides, the gap in r²SCAN with a U missed measured ones by 0.5 eV on average, and was about as often too wide as too narrow."], "caution": "Some of these results are doubtful; see the notes after them.", "structure": {"cell": {"a": 5.339, "b": 6.699, "c": 6.773, "alpha": 107.16, "beta": 99.28, "gamma": 104.33}, "sites": [["Fe", "2i", 0.0603, 0.6857, 0.9179], ["Fe", "2i", 0.1551, 0.0552, 0.7387], ["Fe", "2i", 0.2255, 0.402, 0.5641], ["Fe", "2i", 0.324, 0.7678, 0.3607], ["Fe", "2i", 0.4115, 0.1606, 0.1838], ["O", "1a", 0, 0, 0], ["O", "2i", 0.0809, 0.3748, 0.8282], ["O", "2i", 0.1752, 0.7235, 0.6535], ["O", "2i", 0.2567, 0.072, 0.4485], ["O", "2i", 0.3288, 0.447, 0.2904], ["O", "2i", 0.4409, 0.8397, 0.0965]], "relaxed_in": "r²SCAN+U (U = 2.5 eV on Fe)", "starting_structure": "a calculated one from the Materials Project"}, "values": {"magnetic_order": "antiferromagnetic", "kind_of_order_is_decided_in_this_method": true, "net_moment_μB_per_formula_unit": 0.0, "site_moments_μB": {"Fe1": [3.93, -3.93], "Fe2": [3.44, -3.44], "Fe3": [3.42, -3.42], "Fe4": [3.43, -3.43], "Fe5": [3.38, -3.38], "O2": [0.15, -0.15], "O3": [0.08, -0.08], "O5": [0.09, -0.09], "O6": [0.11, -0.11]}, "list_of_orders": [{"order": "the ground state's order (spins opposed in none of the Fe2–Fe3 pairs at 2.88 Å, all of the Fe3–Fe4 pairs at 2.92 Å, none of the Fe2–Fe5 pairs at 2.95 Å, none of the Fe1–Fe1 pairs at 3.00 Å, all of the Fe4–Fe5 pairs at 4.05 Å, all of the Fe1–Fe2 pairs at 4.11 Å and all of the Fe1–Fe3 pairs at 4.20 Å)", "energy_meV_per_magnetic_atom": -43}, {"order": "spins opposed in all of the Fe2–Fe3 pairs at 2.88 Å, none of the Fe3–Fe4 pairs at 2.92 Å, none of the Fe2–Fe5 pairs at 2.95 Å, all of the Fe1–Fe1 pairs at 3.00 Å, all of the Fe4–Fe5 pairs at 4.05 Å, all of the Fe1–Fe2 pairs at 4.11 Å and all of the Fe1–Fe3 pairs at 4.20 Å", "energy_meV_per_magnetic_atom": -40}, {"order": "spins opposed in all of the Fe2–Fe3 pairs at 2.88 Å, none of the Fe3–Fe4 pairs at 2.92 Å, all of the Fe2–Fe5 pairs at 2.95 Å, all of the Fe1–Fe1 pairs at 3.00 Å, none of the Fe4–Fe5 pairs at 4.05 Å, all of the Fe1–Fe2 pairs at 4.11 Å and all of the Fe1–Fe3 pairs at 4.20 Å", "energy_meV_per_magnetic_atom": -33}, {"order": "parallel spins", "energy_meV_per_magnetic_atom": 0}]}, "ground_state": {"method": "r²SCAN+U", "program": "dft", "energy_above_hull_meV_per_atom": 51}, "notes_on_the_results": {"notes": ["By their coarse meshes of k-points, the list's energies can be several meV off.", "Another structure of this formula, one from the Materials Project in space group P-1 too but with its atoms arranged differently, lies 9 meV per atom below the crystal.", "The lowest calculated mixture of competing phases rests on the fitted energy of Fe, with which that metal's compounds are usually off by 0.1 eV for each of its atoms, and seldom by over 0.3. Alloys and other metal-rich compounds of Fe are left out in r²SCAN+U, and one of them might lower the mixture.", "Spins are parallel out to 2.90 Å, and opposed in all of the Fe3–Fe4 pairs at 2.94 Å and in none of the Fe1–Fe1 pairs at 2.99 Å. The pairs that O bridges at over 140° are Fe–O–Fe at 4.06 to 4.39 Å (165 to 180°), all opposed.", "This is the lowest state found from 51 collinear starts. The list's distances and energies, per Fe, are from rougher runs with fewer k-points, on the structure relaxed from parallel spins. With the two compared states relaxed and with the full k-points, this state lies 46 meV per Fe below parallel spins. The list leaves out further states, from −31 up.", "The electrons with a U may settle in several states, and this is the lowest that a search found in this cell."]}}